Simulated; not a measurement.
{"material": "amorphous As₄₅Se₃₈S₁₇", "family": "infrared chalcogenide glasses", "design": {"base": "As", "second": "S", "second_percent": 17, "third": "Se", "third_percent": 38, "fourth": null, "fourth_percent": 0}, "nominal_atomic_percent": {"As": 45.0, "S": 17.0, "Se": 38.0}, "method": "A learned potential (a NEP) cooled 6 melts of about 100 atoms (starting temperature 1200 K) at 0.7 K/ps, under 0.3 GPa, and another, PET-MAD, annealed them. r²SCAN+rVV10 then relaxed each glass's atoms and volume at 0 K. The melts were cooled under a load, which was chosen to bring six trial glasses near their measured densities. So fast a quench leaves more disorder than a real glass has, and the composition may really crystallise or unmix. VASP then calculated the cells in r²SCAN+rVV10 at one k-point, without spin. A cell counts as relaxed if no force is over 0.15 eV/Å. A learned potential proposes how the ions follow a strain or a field, and directions in which it slides are pinned. That can leave one cell's modulus a fifth too high. The moduli are Voigt's averages, an upper bound. Neighbours are counted within 0.4 Å of the sum of their covalent radii but not across four-membered rings, and their means are over the atoms. The mean bond length averages each kind of bond's median. The formation energy is from the elements' crystals and molecules, whose runs had their own cutoff and k-meshes, with no correction. The electrons' responses are plain r²SCAN's. The spectrum is of independent electrons on a finer mesh, with the empty bands raised by HSE06's shift. Tauc's line is fitted where α is 100,000 to 400,000 per cm. The index is at 1550 nm, from that spectrum alone. The index leaves out the defects' absorption, below the Tauc gap or under 0.25 eV in r²SCAN. A nearly gapless cell's index can be a fifth from the others'.", "check_against_measurements": {"summary": "Against measurements on chalcogenide films and glasses, this method's mean error, and its root-mean-square error in a change, were: density 3% low and 4% (32 cases, and 1 with no value); Young's modulus 14% low and 20% (32 cases); index 7% high and 11% (18 cases); dielectric constant κ 4% high and 24% (8 cases, and 2 with no value); Tauc gap 22% low and 29% (27 cases). Over amorphous materials of all sorts, they were 1% high and 2% for 50 bond lengths, and 1% high and 13% for 53 coordination numbers. Between like materials the Tauc gap did no better than predicting no change. There were too few cases to judge dielectric constant κ. No formation energy or thermal conductivity was compared.", "properties": {"density": {"bar": "met", "least_change_taken_as_resolved": "10%"}, "Young's modulus": {"bar": "missed, with an error in a change of 20%, against a bar of 13% and 44% for predicting no change", "least_change_taken_as_resolved": "22%"}, "refractive index": {"bar": "missed, with an error in a change of 11%, against a bar of 3.5% and 22% for predicting no change", "least_change_taken_as_resolved": "13%"}, "mean bond length": {"bar": "missed, with an error in a change of 2.7% among films, against a bar of 2% and 22% for predicting no change", "least_change_taken_as_resolved": "4%"}, "mean coordination number": {"bar": "missed, with an error in a change of 13% (15% among films), against a bar of 10% and 69% for predicting no change", "least_change_taken_as_resolved": "17%"}}, "failed": {"Tauc gap, between like materials": "an error in a change of 29%, against a bar of 9% and 24% for predicting no change"}}, "remarks": ["Tauc's line is fitted to the cells' mean r²SCAN spectrum of independent electrons, raised by that much, where α is 100,000 to 400,000 cm⁻¹."], "density_g_per_cm3": {"mean": 4.111, "standard_error": 0.015, "cells": 6}, "youngs_modulus_gpa": {"mean": 16.194, "standard_error": 0.775, "cells": 6}, "refractive_index": {"mean": 2.827, "standard_error": 0.03, "cells": 4}, "static_dielectric_constant": {"mean": 11.449, "standard_error": 1.036, "cells": 4}, "tauc_gap_ev": {"mean": 1.543, "standard_error": 0.057, "cells": 4}, "mean_coordination": {"mean": 2.46, "standard_error": 0.005, "cells": 6}, "mean_bond_length_angstrom": {"mean": 2.395, "standard_error": 0.001, "cells": 6}, "formation_energy_ev_per_atom": {"mean": -0.039, "standard_error": 0.003, "cells": 6}, "reuss_lower_bound_on_youngs_modulus_gpa": 13.372, "neighbours": {"As": {"As": {"number": 0.593, "median_distance_angstrom": 2.52}, "S": {"number": 0.748, "median_distance_angstrom": 2.279}, "Se": {"number": 1.678, "median_distance_angstrom": 2.425}}, "S": {"As": {"number": 1.98, "median_distance_angstrom": 2.279}}, "Se": {"As": {"number": 1.987, "median_distance_angstrom": 2.425}}}, "spectrum": {"note": "Near and below the gap it includes the defect states that so fast a quench leaves.", "photon_energy_ev": [0.5, 1.0, 1.5, 2.0, 2.5, 3.0, 3.5, 4.0, 4.5], "epsilon_2": [0.0, 0.0, 0.171, 1.726, 4.296, 7.02, 8.631, 9.49, 9.808]}, "notes_on_the_results": {"remarks": ["HSE06's highest filled and lowest empty levels at Γ, which may be a defect's, lie 1.85, 1.70, 1.80, 1.21 eV apart in the cells. It puts the six levels on each side of the gap 0.50 eV further apart, on average, than r²SCAN does.", "The cells' own indices are 2.764, 2.871, 2.789, 2.883, and those cells' mean density is 4.113 g/cm³."]}, "run_times": ["melt and quench on a learned NEP in LAMMPS, and an anneal on PET-MAD-S 1.6, 6 runs (98 to 102 atoms): 1,092 to 1,199 s each on 4 vCPUs (AMD EPYC).", "r²SCAN+rVV10 relaxation in VASP, 6 runs (98 to 102 atoms): 465 to 777 s each on 16 vCPUs (AMD EPYC, Intel Xeon).", "r²SCAN response to a field in VASP, 4 runs (98 to 102 atoms): 1,395 to 2,635 s each on 16 vCPUs (AMD EPYC, Intel Xeon).", "r²SCAN+rVV10 force constants in VASP, 4 runs (98 to 102 atoms): 526 to 987 s each on 16 vCPUs (AMD EPYC, Intel Xeon).", "r²SCAN+rVV10 elastic constants in VASP, 6 runs (98 to 102 atoms): 563 to 2,441 s each on 16 vCPUs (AMD EPYC, Intel Xeon).", "HSE06 levels in VASP, 4 runs (98 to 102 atoms): 149 to 176 s each on 16 vCPUs (Intel Xeon).", "r²SCAN optical spectrum in VASP, 4 runs (98 to 102 atoms): 396 to 733 s each on 16 vCPUs (AMD EPYC, Intel Xeon)."]}